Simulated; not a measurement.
{"formula": "Ti4SnC2As", "space_group": "P-6m2", "property": "relaxed structure and formation energy", "method": {"name": "r²SCAN", "program": "dft", "known_error": "On alloys and other crystals with few anions or none in our tests, it missed measured formation enthalpies by 0.05 eV per atom and volumes by 1.5% on average. Its competing phases and elements may have used any of our builds. Put on one zero, their energies agreed within 0.13 meV per atom in nine of ten, but about one magnetic run in fifty ended in another state."}, "notes": ["A learned potential took the relaxation's first steps, and DFT finished it. No distortion of lower symmetry was looked for, except any that an order of spins or orbitals brings, so the crystal may be unstable against one.", "The values with spin–orbit coupling rest on a further run, with no atom moved. All the others leave it out.", "The hull is built from a list of measured and predicted phases of these elements, in the same method. Most of those were relaxed by a learned potential and then loosely by DFT, which in a few left the potential's cell as it was.", "In our tests the cohesive energies of 22 transition metals missed by 0.4 eV per atom on average, and a compound carries its elements' errors in proportion.", "The states at the Fermi level are averaged over about 0.1 eV.", "A label such as Ti1 counts that element's sites, in the structure's order.", "Our list of phases has no other structure of this formula, so none was compared.", "r²SCAN puts grey tin, the reference for Sn, about 0.1 eV per atom too far below white tin, the metal (against the real difference in Mehl et al., arXiv:2010.07168). So a metal's formation energy can be about 0.1 eV too high for each Sn atom, as our fit to measured intermetallics also finds, with a wide scatter. That changes its energy above the hull only where elemental Sn is a competing phase."], "values": {"formation_energy_eV_per_atom": -0.914, "energy_above_hull_meV_per_atom": 20, "cohesive_energy_eV_per_atom": 5.93, "band_gap_eV": 0.0, "states_at_fermi_level_per_eV_per_atom": 0.29, "unenhanced_sommerfeld_coefficient_mJ_per_K2_per_mol_of_atoms": 0.69, "density_g_per_cm3": 6.03, "volume_Å3_per_atom": 14.08, "magnetic_order": "none", "formation_energy_with_spin_orbit_eV_per_atom": -0.914, "band_gap_with_spin_orbit_eV": 0.0, "states_at_fermi_level_with_spin_orbit_per_eV_per_atom": 0.29, "dimensions_of_bonding": 3, "is_polar": false, "nearest_neighbours_Å": {"Ti–C": 2.14, "Ti–As": 2.6, "Ti–Sn": 2.96}, "neighbours": {"Ti1": "3 C at 2.17 Å, 3 As at 2.60 Å and 9 Ti (3 at 2.90 and 6 at 3.19 Å) [TiC₃As₃ octahedron, angles 76 to 95°]", "Ti2": "3 C at 2.14 Å, 9 Ti (3 at 2.90 and 6 at 3.19 Å) and 3 Sn at 2.96 Å", "Sn": "6 Ti at 2.96 Å and 6 Sn at 3.19 Å [anticuboctahedron]", "C": "6 Ti (3 at 2.14 and 3 at 2.17 Å)", "As": "6 Ti at 2.60 Å"}, "lowest_mixture_of_other_formulas": [{"formula": "Ti3SnC2", "space_group": "P6_3/mmc", "share_of_atoms": 0.75, "formation_energy_eV_per_atom": -0.892, "structure_is_from": "the Materials Project"}, {"formula": "TiAs", "space_group": "P6_3/mmc", "share_of_atoms": 0.25, "formation_energy_eV_per_atom": -1.06, "structure_is_from": "the Materials Project"}], "energy_above_that_mixture_meV_per_atom": 20}, "structure": {"cell": {"a": 3.189, "c": 12.791}, "sites": [["Ti", "2g", 0, 0, 0.3566], ["Ti", "2h", "1/3", "2/3", 0.1812], ["Sn", "1a", 0, 0, 0], ["C", "2i", "2/3", "1/3", 0.2668], ["As", "1d", "1/3", "2/3", 0.5]], "relaxed_in": "r²SCAN", "before_relaxation": {"source": "a calculated one from the Open Quantum Materials Database", "space_group": "P-6m2", "cell": {"a": 3.193, "c": 12.849}, "sites": [["Ti", "2g", 0, 0, 0.3553], ["Ti", "2h", "1/3", "2/3", 0.1806], ["Sn", "1a", 0, 0, 0], ["C", "2i", "2/3", "1/3", 0.266], ["As", "1d", "1/3", "2/3", 0.5]]}}, "notes_on_the_results": {"notes": ["Through its 3 C and 3 As, Ti1 shares a face with 1 Ti, edges with 9 Ti, and corners with 9 Ti (Ti–C/As–Ti 139 to 179°). Through its 3 C, Ti2 shares edges with 3 Ti, and corners with 9 Ti (Ti–C–Ti 96 to 179°). That count leaves out Sn.", "The formation energy is relative to ω-Ti (lower in r²SCAN than its usual form), grey Sn, graphite and black As (not its usual form).", "No lower state came from starting with parallel spins."]}, "run_times": {"relaxation_and_ground_state": ["The learned potential PET-MAD, first guess at the structure, which DFT may not use (8 atoms): 11 s on 4 vCPUs (AMD EPYC).", "r²SCAN single point, 5 runs (8 atoms): from 7 s (363 k-points, light settings) to 19 s (1,024 k-points) on 4 vCPUs (AMD EPYC), summing to 58 s.", "r²SCAN relaxation (8 atoms, 432 k-points, 5 steps): 15 s on 4 vCPUs (AMD EPYC).", "r²SCAN single point with band energies (8 atoms, 432 k-points, bands at 204 k-points): 18 s on 4 vCPUs (AMD EPYC).", "r²SCAN single point with density of states (8 atoms, 243 k-points, 1,944-point k-mesh for the density of states): 15 s on 4 vCPUs (AMD EPYC).", "r²SCAN+SOC single point with density of states (8 atoms, 243 k-points, 1,944-point k-mesh for the density of states): 16 s on 16 vCPUs (AMD EPYC).", "Together these used 12 vCPU-minutes."]}}